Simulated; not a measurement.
{"formula": "Lu5In3", "space_group": "P6_3/mcm", "property": "Bader charges", "method": {"name": "r²SCAN, with Bader's analysis of the density", "program": "our DFT code", "known_error": "In our tests on over 100 crystals, our DFT code's and VASP's mean charges of an element differed by 0.01 e in the median, and by about 0.3 e at most, in perchlorates, where our DFT code's match a calculation with all the electrons."}, "notes": ["Sites are numbered by element in the order of the structure's list, and are given only where an element's atoms differ by 0.05 e or more.", "A Bader charge is not an oxidation state: in a salt it's usually smaller, and in an alloy it also counts how the atoms share the space.", "Our own script averages the atoms' charges, and gives any maximum of the density on a bond between two like atoms of a non-metal or metalloid to those atoms.", "Electrons between the atoms, as in an electride, count as an atom's unless the density has a maximum there.", "The remaining notes are on the crystal's structure and ground state.", "A real form can lie above another if it is made at high pressure or temperature. DFT can also misrank two forms, as r²SCAN puts rutile above anatase, and hcp Co above bcc."], "values": {"mean_charges_e": {"Lu": 1.24, "In": -2.07}, "charges_of_unlike_sites_e": {"Lu1": 1.33, "Lu2": 1.18}, "mean_basin_volumes_Å3": {"Lu": 20.2, "In": 37.9}}, "structure": {"cell": {"a": 8.821, "c": 6.372}, "sites": [["Lu", "4d", "1/3", "2/3", 0], ["Lu", "6g", 0.2369, 0, 0.25], ["In", "6g", 0.599, 0, 0.25]], "relaxed_in": "r²SCAN", "starting_structure": "a calculated one from the Materials Project"}, "ground_state": {"method": "r²SCAN", "program": "our DFT code", "energy_above_hull_meV_per_atom": 7, "magnetic_order": "none"}, "notes_on_the_results": {"notes": ["The remaining notes are on the crystal's structure and ground state.", "Another structure of this formula, one built by analogy with a form of Ho₅In₃, in space group I4/mcm, lies 6 meV per atom below the crystal."]}, "run_times": {"this_property": ["Our DFT code, r²SCAN single point with Bader charges (16 atoms, 288 k-points): 89 s on 4 vCPUs (AMD EPYC)."]}}